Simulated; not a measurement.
{"film": "amorphous In–Ga oxide (In:Ga = 1:2)", "defect": "an oxygen vacancy", "method": "Plane-wave PAW DFT in VASP 6.6.1, with the potentials In_d, Ga_d_GW, Zn, O and H, at 450 eV, in a periodic amorphous cell of about 72 metal atoms, made self-consistent at the one k-point (¼, ¼, ¼). Each run begins with a rough one in PBEsol, which in a charged cell gives a BRMIX warning, as it starts from neutral atoms. Every run is a single point at a structure that r²SCAN relaxed in our DFT code, in a cell that a learned potential had quenched. A defect's structure is a minimum from a search about one site. It needn't be the lowest there, nor its charge the stable one. The cell has one defect for about 100 O, and a uniform background cancels any charge. Its O are matched to the perfect film's by the least movement, which also names any vacant site, and a distance from the defect is from the nearest of that site and its H. r²SCAN and LAK are meta-GGAs, and HSE06 is a screened hybrid. A shift is a core electron's binding energy, as XPS sees it, less its element's mean in the perfect cell. An initial-state shift has no hole, and is that of the depth of r²SCAN's 1s level, for the metals too. A shift with the hole comes from the cost in total energy of taking an electron from one atom's O 1s, In 3d, Ga 2p or Zn 2p shell and out of the cell, while the valence electrons relax, without spin, and the atoms and the other core electrons are held. That cost less the 1s level's depth is set against its mean over eight O, or two atoms of that metal, drawn at random from the perfect cell, and the difference is added to the initial-state shift. A defect's cell is aligned with the perfect one on the levels of the half of the atoms that lie furthest from the defect. The atoms described are any hydroxyl's O, the nearest metal to any H on metal and, where electrons are trapped, the nearby metal or pair of metals whose spheres gain most s electrons in r²SCAN. Beside an H, those must also match the metals that hold the electrons in our DFT code. If that leaves no O or no metal, the most changed one is added, which is that within 4 Å whose 1s level the defect moves most, up or down. In, Ga and Zn count as bonded to O within 2.65, 2.35 and 2.5 Å, and to H within 2.45, 2.2 and 2.25, and H to O within 1.3.", "film's_making": "The film is modelled by 8 cubic, periodic and stoichiometric cells of 180 atoms, with no surface and no hydrogen of their own. A learned potential cooled each from a melt, at 10 K/ps from 1,900 to 700 K, at no pressure. r²SCAN relaxed the cells to zero pressure, though a cube keeps a shear stress of about 1 GPa, and aged them: it put a vacancy (neutral, and +2) or a proton at each O, or a hydride beside each metal atom, relaxed, undid that and relaxed again, and kept any form that was over 0.04 eV lower with no O–O or metal–metal bond. A wider search can still find lower ones. A sputtered or ALD film isn't made so, and its structure may differ.", "known_errors": "An initial-state shift can have the wrong sign beside a defect: in our first 450 or so defects, r²SCAN's hole added 0.4 to 1.0 eV at a hydroxyl, and took 0.3 to 1.0 eV from a metal with trapped electrons, 0.2 ± 0.1 from a hydride's metal and 0.1 ± 0.2 from an O beside a vacancy. Beside a charged defect that was alone, with no free carriers, the shifts would be roughly 0.2 eV higher for each positive charge and lower for each negative one, which can be 100% of them, and that isn't added. The few drawn atoms leave the zero of the shifts with a hole unsure by about 0.04 eV, or 8% of a shift of 0.5 eV. In five defects' cells, a cutoff of 600 eV or four k-points moved r²SCAN's shifts by at most 0.01 eV, or 2% of their mean size. Between gases, such shifts were within about 5% of those of PySCF with all electrons, though each metal had only two or three gases. No larger cell was tried, and no second code has repeated a film.", "lab_check": "Against hydroxyls' measured O 1s shifts in eight crystalline hydroxides and oxyhydroxides, r²SCAN's were 14% (0.16 eV) off on average, mostly too small, which passes our bar of 25%. LAK's and HSE06's were 12% off. In amorphous InGaZnO₄, ZnGa₂O₄ and ZnAl₂O₄, seven separations of O 1s from a metal's line, less the same in that metal's own oxide, were 92% (0.23 eV) off in r²SCAN, which misses that bar, though the sources themselves scatter by 0.1 to 0.3 eV. The shifts of metal–metal bonds in GaSe and InSe had the right sign and were 33% too small, but are too few for a test. No shift at a vacancy or a hydride was checked.", "series": "XPS shifts: oxygen vacancies in amorphous In–Ga oxide (In:Ga = 1:2)", "cell": {"name": "cell 3, site 164", "atoms_with_no_defect": "In24 Ga48 O108", "side_Å": 12.97, "film's_density_g/cm³": 5.82}, "charge": "+2", "metals_about_the_vacant_site_in_the_perfect_film": "InGa2", "atoms_within_4_Å_of_the_defect_or_described_below,_by_their_numbers_in_this_cell,_xyz_in_Å": "the vacant site: 0.00 0.00 0.00; O 122: 0.61 1.25 0.34; In 1: 1.15 -1.31 -1.62; Ga 69: -0.44 2.41 -0.56; O 107: -0.79 -1.97 -1.38; Ga 49: 1.05 1.14 2.07; O 82: 0.34 -0.49 2.68; Ga 60: -1.50 -1.21 2.02; O 145: -2.14 0.54 1.92; O 129: 2.72 -0.11 -1.18; O 171: -2.27 1.90 -0.85; Ga 68: -0.75 -3.15 0.01; O 93: 1.28 -3.01 -0.10; O 104: 0.22 -0.33 -3.30; O 162: -2.58 -2.11 0.60; O 125: -0.50 -2.81 1.83; O 98: 2.98 -1.13 1.45; O 115: 0.14 2.65 -2.28; Ga 38: -3.22 1.43 0.68; In 11: 1.58 -2.59 1.97; O 117: -0.78 3.81 0.66; Ga 71: 0.14 1.44 -3.68", "about_this_form": ["The film doesn't go back once this defect is undone, so its changes include a lasting rearrangement."], "atoms": [{"line": "O 1s of atom 98", "is": "the most changed O within 4 Å", "neighbours_(and_how_many_O_each_metal_has)": "Ga at 1.83 Å (4 O), Ga at 1.85 Å (4 O), In at 2.09 Å (6 O)", "from_the_defect_Å": 3.5, "in_the_perfect_film": "Ga at 1.88 Å (4 O), Ga at 1.96 Å (5 O), Ga at 2.03 Å (5 O), In at 2.33 Å (6 O)", "moved_from_there_Å": 0.34, "initial-state_shift_in_r²SCAN_eV": -0.15, "of_which_the_change_from_the_perfect_film_eV": -0.73, "shift_with_the_hole_eV": {"r²SCAN": 0.06, "LAK": 0.06, "HSE06": 0.06}}, {"line": "In 3d of atom 1", "is": "the most changed metal within 4 Å", "neighbours": "O at 2.02, 2.06, 2.10, 2.16 and 2.28 Å; nearest metal Ga at 3.11 Å", "from_the_defect_Å": 2.38, "in_the_perfect_film": "O at 2.09, 2.12, 2.13, 2.17, 2.19 and 2.35 Å; nearest metal Ga at 3.03 Å", "moved_from_there_Å": 0.24, "initial-state_shift_in_r²SCAN_eV": -0.2, "of_which_the_change_from_the_perfect_film_eV": 0.45, "shift_with_the_hole_eV": {"r²SCAN": -0.15, "LAK": -0.2, "HSE06": -0.15}}], "other_atoms_within_4_Å": {"columns": "the atom (and its neighbours), its distance from the defect in Å, its initial-state shift in r²SCAN, and the change in that from the perfect film, in eV", "rows": ["O 122 (Ga2, was InGa2) 1.43 -0.65 -0.11", "Ga 69 (4 O, was 5 O) 2.52 -0.24 -0.10", "O 107 (In2Ga) 2.54 -0.29 0.39", "Ga 49 (4 O, was 5 O) 2.58 -0.04 -0.07", "O 82 (InGa3) 2.75 0.10 0.04", "Ga 60 (5 O) 2.79 -0.10 0.22", "O 145 (InGa2) 2.93 0.35 0.03", "O 129 (In2Ga) 2.96 -0.14 0.18", "O 171 (Ga3) 3.08 0.64 0.29", "Ga 68 (5 O, was 4 O) 3.24 -0.21 0.05", "O 93 (In3Ga) 3.27 -0.31 -0.09", "O 104 (In2Ga) 3.33 -0.33 0.15", "O 162 (In2Ga2, was In2Ga) 3.39 -0.45 0.35", "O 125 (InGa2) 3.40 -0.21 0.28", "O 115 (InGa2) 3.50 -0.12 0.11", "Ga 38 (4 O) 3.59 0.23 0.06", "In 11 (6 O) 3.62 -0.13 -0.11", "O 117 (InGa2) 3.94 0.18 0.29", "Ga 71 (4 O) 3.96 -0.17 -0.11"]}, "initial-state_shifts_in_r²SCAN_of_the_cell's_107_O": {"mean_change_from_the_perfect_film_of_the_13_within_4_Å_eV": 0.09, "greatest_eV": {"here": 1.33, "at_the_same_sites_in_the_perfect_film": 1.06}, "number_over_+0.8_eV": {"here": 2, "at_the_same_sites_in_the_perfect_film": 1}}, "rough_addition_to_the_shifts_beside_the_defect_if_it_were_alone,_with_no_background_or_free_carriers,_as_a_point_charge_in_the_film's_calculated_static_permittivity_eV": 0.4, "mean_seconds_for_one_hole_on_16_vCPUs,_with_the_last_two_starting_from_r²SCAN's_orbitals": {"the start in PBEsol": 275, "r²SCAN": 451, "LAK": 567, "HSE06": 2550}, "run_times": ["r²SCAN ground state, with core levels and field gradients, in VASP, 2 runs (179 to 180 atoms): 745 to 1,068 s each on 16 vCPUs (AMD EPYC, Intel Xeon).", "single points with a core hole in r²SCAN, then LAK, then HSE06, in VASP, 2 runs (179 atoms): 3,538 to 4,151 s each on 16 vCPUs (AMD EPYC, Intel Xeon).", "LAK ground state, with core levels and field gradients, in VASP (179 atoms): 771 s on 16 vCPUs (Intel Xeon).", "HSE06 ground state, with core levels and field gradients, in VASP (179 atoms): 3,434 s on 16 vCPUs (AMD EPYC)."]}